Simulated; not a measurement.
{"formula": "TlSnF7", "space_group": "P2_1/c", "property": "Bader charges", "method": {"name": "r²SCAN, with Bader's analysis of the density", "program": "our DFT code", "known_error": "In our tests on over 100 crystals, our DFT code's and VASP's mean charges of an element differed by 0.01 e in the median, and by about 0.3 e at most, in perchlorates, where our DFT code's match a calculation with all the electrons."}, "notes": ["Sites are numbered by element in the order of the structure's list, and are given only where an element's atoms differ by 0.05 e or more.", "A Bader charge is not an oxidation state: in a salt it's usually smaller, and in an alloy it also counts how the atoms share the space.", "Our own script averages the atoms' charges, and gives any maximum of the density on a bond between two like atoms of a non-metal or metalloid to those atoms.", "The values leave out spin–orbit coupling.", "The remaining notes are on the crystal's structure and ground state.", "The gap of a halide in r²SCAN is typically 25 to 35% too narrow, by our tests."], "structure": {"cell": {"a": 8.75, "b": 5.446, "c": 11.926, "beta": 117.52}, "sites": [["Tl", "4e", 0.1855, 0.24, 0.2644], ["Sn", "4e", 0.271, 0.7391, 0.0428], ["F", "4e", 0.0183, 0.7441, 0.9505], ["F", "4e", 0.0394, 0.6051, 0.7297], ["F", "4e", 0.2646, 0.5463, 0.1819], ["F", "4e", 0.2642, 0.0755, 0.4574], ["F", "4e", 0.2827, 0.0315, 0.1436], ["F", "4e", 0.2922, 0.5618, 0.4137], ["F", "4e", 0.4764, 0.2071, 0.3666]], "relaxed_in": "r²SCAN", "starting_structure": "a calculated one from the Materials Project"}, "values": {"mean_charges_e": {"Tl": 2.08, "Sn": 2.88, "F": -0.71}, "charges_of_unlike_sites_e": {"F1": -0.72, "F2": -0.67, "F3": -0.71, "F4": -0.71, "F5": -0.71, "F6": -0.72, "F7": -0.72}, "mean_basin_volumes_Å3": {"Tl": 13.6, "Sn": 9.2, "F": 14.3}}, "ground_state": {"method": "r²SCAN", "program": "our DFT code", "energy_above_hull_meV_per_atom": 0, "magnetic_order": "none"}, "notes_on_the_results": {"notes": ["The basins leave out 3% of the cell, where the density is under 0.001 electrons per bohr³."]}, "run_times": {"this_property": ["Our DFT code, r²SCAN single point with Bader charges (36 atoms, 80 k-points): 21 s on 16 vCPUs (AMD EPYC)."]}}